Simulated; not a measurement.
{"stack_from_the_bottom_up": "TiC(001) | Rh(111)", "subject": "The electrical resistance and the adhesion of a clean, sharp join of two conductors, as at the floor of a via in a chip's wiring.", "series": ["Sharp joins with TiC(001) (what changes is the other conductor, and with it the match of the lattices)", "Sharp joins with Rh(111) (what changes is the other conductor, and with it the match of the lattices)"], "method": {"structure": "Plane-wave PAW r²SCAN in our DFT code, at 0 K, with a smooth cutoff centred on 450 eV and no spin–orbit coupling. The slab has 175 atoms and 94 Å², with vacuum beyond it and a dipole correction. Its crystals share one plane lattice, at which each bulk was relaxed along the normal. Each lead's outer planes keep that bulk's spacing, and the upper ones move as one block. The rest was relaxed with 10 k-points in the plane and 0.2 eV of Gaussian smearing, without spin.", "search": "The learned potentials PET-MAD-XS and PET-MAD proposed forms, in 360 relaxations and short anneals. Those varied each crystal's translation and twin, and the number of each lead's atoms at its face (by whole formula units), which come from or go to its bulk. 2 of 2 independent searches ended within 0.01 J/m² of PET-MAD's lowest. r²SCAN relaxed 7 forms, and the lowest that kept both leads' crystals whole is given. The faces, their terminations and orientation, and the repeat were chosen, and not searched. The interfaces were kept sharp, so mixing and reaction weren't tried.", "resistance": "Landauer transmission at zero bias between two semi-infinite perfect crystals, from plane-wave PAW DFT in our DFT code, in r²SCAN, PBEsol and LAK (the meta-GGA of Lebeda, Aschebrock and Kümmel), all on one structure. The junction's potential comes from a slab of 350 atoms, with about 15 Å or more of each crystal, k-points that span 57 Å or more, Fermi–Dirac occupations at 300 K and no search for lower electronic states. Each crystal's potential comes from a bulk run of its own. The plane waves fade out smoothly around 450 eV in r²SCAN, 390 eV in PBEsol and 570 eV in LAK. The conductance per area, G, is averaged over the electrons' energies at 300 K, with the atoms at rest, and is summed over 52 inequivalent k-points in r²SCAN, on a fixed mesh of 10×10. With G₁ and G₂ the perfect crystals' ballistic conductances, the specific resistance is 1/G − (1/G₁ + 1/G₂)/2, a formula that takes the arriving electrons' directions to be randomised. 1 fΩ m² is 10⁻¹⁵ Ω m².", "adhesion": "The work of adhesion parts two materials. A bare lead is left with a perfect, pure face, for which any atoms come from or go to its bulk. Each half keeps the stack's plane lattice, and was shaken and relaxed by r²SCAN, with no search for reconstructions. The energies are single points with 20 k-points and 0.15 eV of smearing, extrapolated to none, each with a search for lower electronic states, which tries other magnetic orders in r²SCAN only. PBEsol and RPBE use r²SCAN's structures, scaled evenly to their own mean volume of the two leads."}, "checks_and_errors": {"resistance": "This method missed its lab check. On sharp joins of 27 pairs of elemental metals, the main method differed from the resistances measured in cold, mostly sputtered multilayers by a factor of 1.8 on average, with 16 too high, and several off by over threefold. A magnet counted by a quarter of the sum of its two spins' resistances. Without the 4 pairs that mix most in those samples the mean factor was 1.6. Where two pairs' measurements differ by over 75%, it ordered them rightly 83% of the time. Through a layer of h-BN it was many orders of magnitude under the one measurement, whose transferred sheet may not have been in clean contact. We found no usable measurement for a conducting liner, a residue or a compound's join. As a second code, SIESTA with TBtrans repeated 88 of our smaller junctions in PBEsol, on the same structures and by the same formula. Of those, 53 had a liner or residue, and 81 were drawn at random. It gave no result on 2 more. It hadn't finished 2 more. Our DFT code's whole resistance differed from SIESTA's by a median 1.9%, and by at most 17%.", "adhesion": "Works of adhesion missed our lab check, on 12 similar pairs, nearly all with Cu. Clean cells at 0 K differed from the measurements, most of which were made hot, by 99% of their size on average (10 too high).", "our_tests_of_these_stacks": "In 12 stacks, longer leads with refined k-points moved the resistance by under 4%, but by 9% through graphene. In eight, denser k-points moved the work by under 1%. Relaxing 4 Å more of each lead moved the work by up to 3%, and the resistance by up to 4% in six joins and by 5, 9 and 21% through three crystalline films. In 12 joins drawn at random, a search of twice the effort from another seed found a form over 0.01 J/m² lower once, by 0.02 J/m². Another orientation can change both values far more. ", "limits": "A real join is often rough, mixed or contaminated. A small repeat has no widely spaced misfit dislocations, and fixes the crystals' orientation and strain."}, "layers_in_r²SCAN": {"lower TiC": {"crystal": "rock salt", "surface_cells": 10, "principal_strains_in_the_plane_percent": [1.0, -0.9], "strain_along_the_normal_percent": 0.0}, "upper Rh": {"crystal": "fcc", "surface_cells": 15, "principal_strains_in_the_plane_percent": [0.9, -1.0], "strain_along_the_normal_percent": 0.0, "least_angle_between_its_closest_rows_of_metal_atoms_and_those_of_the_crystal_below_deg": 4}, "atoms_added_to_the_lower_and_the_upper_lead's_perfect_face": [0, 0]}, "resistance": {"by_method": {"r²SCAN": {"specific_resistance_fOhm_m2": 3.5, "conductance_per_fOhm_m2": 0.1863, "perfect_crystal's_ballistic_conductance_per_fOhm_m2": {"lower TiC": 0.305, "upper Rh": 2.23}, "percent_of_channels_reflected": {"lower TiC": 38.9, "upper Rh": 91.6}, "percent_that_must_reflect_for_want_of_a_channel_at_the_same_wavevector_of_this_cell": {"lower TiC": 0.0, "upper Rh": 86.0}, "change_in_the_resistance_on_every_other_k_point_percent": -2.1}, "PBEsol": {"specific_resistance_fOhm_m2": 3.58, "conductance_per_fOhm_m2": 0.1837, "perfect_crystal's_ballistic_conductance_per_fOhm_m2": {"lower TiC": 0.306, "upper Rh": 2.21}, "percent_of_channels_reflected": {"lower TiC": 39.9, "upper Rh": 91.7}, "percent_that_must_reflect_for_want_of_a_channel_at_the_same_wavevector_of_this_cell": {"lower TiC": 0.0, "upper Rh": 86.0}, "change_in_the_resistance_on_every_other_k_point_percent": -0.9}, "LAK": {"specific_resistance_fOhm_m2": 3.42, "conductance_per_fOhm_m2": 0.1901, "perfect_crystal's_ballistic_conductance_per_fOhm_m2": {"lower TiC": 0.309, "upper Rh": 2.24}, "percent_of_channels_reflected": {"lower TiC": 38.4, "upper Rh": 91.5}, "percent_that_must_reflect_for_want_of_a_channel_at_the_same_wavevector_of_this_cell": {"lower TiC": 0.0, "upper Rh": 86.0}, "change_in_the_resistance_on_every_other_k_point_percent": -0.5}}, "range_across_methods_as_percent_of_their_mean": 4.7, "what_it_adds_to_a_via_of_10_by_10_nm_in_r²SCAN_ohm": 35.0, "specific_resistance_if_the_join_scattered_every_electron_at_random_from_r²SCAN's_leads_fOhm_m2": 1.86}, "adhesion": {"lower TiC | upper Rh": {"work_of_adhesion_J_m2": {"r²SCAN": 2.93, "PBEsol": 3.29, "RPBE": 2.29}, "work_functions_of_the_parted_faces_in_r²SCAN_eV": {"lower half": 4.58, "upper half": 5.14}}}, "with_copper_for_comparison": {"TiC(001) | Cu(111)": {"specific_resistance_fOhm_m2": {"r²SCAN": 40.1, "PBEsol": 35.8, "LAK": 41.3}, "work_of_adhesion_J_m2": {"r²SCAN": 1.99, "PBEsol": 2.18, "RPBE": 1.49}}, "Cu(111) | Rh(111)": {"specific_resistance_fOhm_m2": {"r²SCAN": 0.422, "PBEsol": 0.427, "LAK": 0.418}, "work_of_adhesion_J_m2": {"r²SCAN": 3.27, "PBEsol": 3.48, "RPBE": 2.46}}}, "bonds_and_charges_in_r²SCAN": {"lower TiC | upper Rh": {"spacing_of_the_two_first_layers_A": 2.15, "their_ranges_of_heights_A": [0.35, 0.46], "pairs_of_the_two_materials": {"C-Rh": {"shortest_A": 2.08, "within_2.62_A": {"per_nm2": 13.9, "mean_A": 2.23}}, "Ti-Rh": {"shortest_A": 2.49, "within_3.44_A": {"per_nm2": 39.5, "mean_A": 2.89}}}, "atoms_at_the_interface": {"lower TiC": {"C": {"atoms": 10, "mean_bader_charge_e": -1.55, "mean_hirshfeld_moment_muB": 0.0}, "Ti": {"atoms": 10, "mean_bader_charge_e": 1.72, "mean_hirshfeld_moment_muB": 0.0}}, "upper Rh": {"Rh": {"atoms": 15, "mean_bader_charge_e": -0.07, "mean_hirshfeld_moment_muB": -0.01}}}}, "the leads' deeper relaxed planes": {"lower TiC": {"C": {"atoms": 20, "mean_bader_charge_e": -1.81, "mean_hirshfeld_moment_muB": 0.0}, "Ti": {"atoms": 20, "mean_bader_charge_e": 1.79, "mean_hirshfeld_moment_muB": 0.0}}, "upper Rh": {"Rh": {"atoms": 30, "mean_bader_charge_e": 0.0, "mean_hirshfeld_moment_muB": -0.06}}}, "net_bader_charge_e_per_nm2": {"lower TiC": 1.3, "upper Rh": -1.3}}, "notes": ["r²SCAN found moments of up to 0.4 μB in the stack and 0.4 μB in the upper half, counting the slab's far faces. The other methods' single points lost them, so those moments may be an artefact of r²SCAN."], "structure": {"about": "The relaxed slab. Its first 40 atoms and its next 30 are perfect crystal, which the lower and the upper lead continue.", "cell_A": [[9.6832, 0.0, 0.0], [-0.1863, 9.6796, 0.0], [0.0, 0.0, 33.0]], "atoms_A": [["C", 3.743, 6.776, 8.663], ["C", 4.842, 0.0, 8.663], ["C", 5.754, 2.904, 8.663], ["C", 6.666, 5.808, 8.663], ["C", 7.579, 8.712, 8.663], ["C", 8.678, 1.936, 8.663], ["C", -0.093, 4.84, 8.663], ["C", 0.819, 7.744, 8.663], ["C", 1.918, 0.968, 8.663], ["C", 2.83, 3.872, 8.663], ["Ti", 1.825, 5.808, 8.663], ["Ti", 2.737, 8.712, 8.663], ["Ti", 3.836, 1.936, 8.663], ["Ti", 4.748, 4.84, 8.663], ["Ti", 5.661, 7.744, 8.663], ["Ti", 6.76, 0.968, 8.663], ["Ti", 7.672, 3.872, 8.663], ["Ti", 8.584, 6.776, 8.663], ["Ti", 0.0, 0.0, 8.663], ["Ti", 0.912, 2.904, 8.663], ["C", 1.825, 5.808, 6.5], ["C", 2.737, 8.712, 6.5], ["C", 3.836, 1.936, 6.5], ["C", 4.748, 4.84, 6.5], ["C", 5.661, 7.744, 6.5], ["C", 6.76, 0.968, 6.5], ["C", 7.672, 3.872, 6.5], ["C", 8.584, 6.776, 6.5], ["C", 0.0, 0.0, 6.5], ["C", 0.912, 2.904, 6.5], ["Ti", -0.093, 4.84, 6.5], ["Ti", 0.819, 7.744, 6.5], ["Ti", 1.918, 0.968, 6.5], ["Ti", 2.83, 3.872, 6.5], ["Ti", 3.743, 6.776, 6.5], ["Ti", 4.842, 0.0, 6.5], ["Ti", 5.754, 2.904, 6.5], ["Ti", 6.666, 5.808, 6.5], ["Ti", 7.579, 8.712, 6.5], ["Ti", 8.678, 1.936, 6.5], ["Rh", 0.19, 0.685, 23.918], ["Rh", 7.278, 1.33, 23.918], ["Rh", 4.684, 1.976, 23.918], ["Rh", 2.089, 2.621, 23.918], ["Rh", 9.178, 3.266, 23.918], ["Rh", 6.583, 3.912, 23.918], ["Rh", 3.988, 4.557, 23.918], ["Rh", 1.394, 5.202, 23.918], ["Rh", 8.482, 5.847, 23.918], ["Rh", 5.888, 6.493, 23.918], ["Rh", 3.293, 7.138, 23.918], ["Rh", 0.699, 7.783, 23.918], ["Rh", 7.787, 8.429, 23.918], ["Rh", 5.193, 9.074, 23.918], ["Rh", 2.784, 0.04, 23.918], ["Rh", 1.681, 1.122, 26.113], ["Rh", 8.769, 1.767, 26.113], ["Rh", 6.175, 2.413, 26.113], ["Rh", 3.58, 3.058, 26.113], ["Rh", 0.985, 3.703, 26.113], ["Rh", 8.074, 4.349, 26.113], ["Rh", 5.479, 4.994, 26.113], ["Rh", 2.885, 5.639, 26.113], ["Rh", 0.29, 6.284, 26.113], ["Rh", 7.379, 6.93, 26.113], ["Rh", 4.784, 7.575, 26.113], ["Rh", 2.19, 8.22, 26.113], ["Rh", 9.278, 8.866, 26.113], ["Rh", 6.684, 9.511, 26.113], ["Rh", 4.275, 0.477, 26.113], ["C", 0.012, 0.024, 15.158], ["C", 0.91, 2.905, 15.33], ["C", 1.804, 5.789, 15.148], ["C", 2.733, 8.748, 15.228], ["C", 3.875, 1.942, 15.17], ["C", 4.707, 4.823, 15.156], ["C", 5.661, 7.745, 15.381], ["C", 6.796, 0.983, 15.136], ["C", 7.656, 3.86, 15.249], ["C", 8.584, 6.747, 15.202], ["Ti", 7.567, 8.739, 15.115], ["Ti", 8.683, 1.927, 15.041], ["Ti", -0.093, 4.84, 15.036], ["Ti", 0.83, 7.741, 15.113], ["Ti", 1.912, 0.983, 15.056], ["Ti", 2.82, 3.871, 15.039], ["Ti", 3.765, 6.745, 15.117], ["Ti", 4.818, 0.037, 15.082], ["Ti", 5.757, 2.897, 15.047], ["Ti", 6.688, 5.775, 15.082], ["C", 7.575, 8.701, 13.005], ["C", 8.684, 1.942, 12.966], ["C", -0.096, 4.833, 12.964], ["C", 0.82, 7.746, 13.003], ["C", 1.919, 0.974, 12.972], ["C", 2.823, 3.868, 12.963], ["C", 3.748, 6.786, 13.006], ["C", 4.659, 9.668, 12.988], ["C", 5.757, 2.906, 12.964], ["C", 6.663, 5.814, 12.988], ["Ti", 5.66, 7.743, 12.961], ["Ti", 6.76, 0.964, 12.973], ["Ti", 7.672, 3.869, 12.951], ["Ti", 8.576, 6.779, 12.982], ["Ti", 0.007, -0.001, 12.977], ["Ti", 0.911, 2.904, 12.929], ["Ti", 1.822, 5.81, 12.976], ["Ti", 2.745, 8.71, 12.981], ["Ti", 3.835, 1.938, 12.963], ["Ti", 4.75, 4.843, 12.976], ["C", 5.661, 7.743, 10.834], ["C", 6.762, 0.965, 10.816], ["C", 7.669, 3.875, 10.82], ["C", 8.585, 6.776, 10.823], ["C", -0.001, -0.003, 10.82], ["C", 0.913, 2.903, 10.82], ["C", 1.825, 5.811, 10.819], ["C", 2.737, 8.712, 10.826], ["C", 3.84, 1.933, 10.817], ["C", 4.745, 4.843, 10.818], ["Ti", 3.74, 6.775, 10.821], ["Ti", 4.843, 0.0, 10.82], ["Ti", 5.753, 2.903, 10.819], ["Ti", 6.665, 5.809, 10.82], ["Ti", 7.582, 8.712, 10.82], ["Ti", 8.676, 1.931, 10.815], ["Ti", -0.096, 4.846, 10.816], ["Ti", 0.819, 7.744, 10.822], ["Ti", 1.922, 0.963, 10.818], ["Ti", 2.833, 3.876, 10.816], ["Rh", 5.255, 8.985, 17.402], ["Rh", 2.634, 9.591, 17.227], ["Rh", 0.178, 0.6, 17.168], ["Rh", 7.202, 1.272, 17.161], ["Rh", 4.581, 1.926, 17.195], ["Rh", 2.056, 2.631, 17.263], ["Rh", 9.248, 3.335, 17.223], ["Rh", 6.706, 3.974, 17.248], ["Rh", 4.117, 4.605, 17.173], ["Rh", 1.49, 5.272, 17.147], ["Rh", 8.539, 5.952, 17.184], ["Rh", 5.91, 6.556, 17.354], ["Rh", 3.303, 7.14, 17.554], ["Rh", 0.729, 7.786, 17.604], ["Rh", 7.848, 8.419, 17.578], ["Rh", 6.707, 9.519, 19.594], ["Rh", 4.3, 0.453, 19.513], ["Rh", 1.696, 1.091, 19.496], ["Rh", 8.776, 1.745, 19.475], ["Rh", 6.183, 2.393, 19.46], ["Rh", 3.597, 3.029, 19.468], ["Rh", 1.014, 3.68, 19.485], ["Rh", 8.13, 4.323, 19.485], ["Rh", 5.54, 4.963, 19.499], ["Rh", 2.927, 5.59, 19.55], ["Rh", 0.312, 6.235, 19.577], ["Rh", 7.387, 6.888, 19.603], ["Rh", 4.79, 7.549, 19.649], ["Rh", 2.211, 8.223, 19.664], ["Rh", 9.31, 8.885, 19.653], ["Rh", 8.375, 0.265, 21.761], ["Rh", 5.783, 0.91, 21.735], ["Rh", 3.194, 1.548, 21.727], ["Rh", 0.598, 2.188, 21.731], ["Rh", 7.685, 2.833, 21.723], ["Rh", 5.095, 3.473, 21.717], ["Rh", 2.503, 4.107, 21.718], ["Rh", -0.093, 4.747, 21.728], ["Rh", 6.995, 5.395, 21.744], ["Rh", 4.403, 6.04, 21.764], ["Rh", 1.807, 6.686, 21.775], ["Rh", 8.89, 7.334, 21.776], ["Rh", 6.297, 7.99, 21.777], ["Rh", 3.704, 8.645, 21.78], ["Rh", 1.104, 9.295, 21.778]]}, "run_times": ["r²SCAN relaxation of a bulk crystal, in our DFT code (2 atoms): 9 s on 16 vCPUs (Intel Xeon Platinum 8488C).", "r²SCAN relaxation of a bulk crystal, in our DFT code (1 atoms): 4 s on 8 vCPUs (AMD EPYC).", "r²SCAN relaxation of the bulk crystals on their common plane lattice, in our DFT code (2 atoms): 44 s on 16 vCPUs (AMD EPYC).", "search for the stack's forms with the learned potentials PET-MAD-XS and PET-MAD, 2 runs (175 atoms): 1,216 to 1,298 s each on 16 vCPUs (AMD EPYC).", "r²SCAN relaxation of the stack, in our DFT code, 7 runs (171 to 175 atoms): 473 to 1,145 s each on 32 vCPUs (AMD EPYC, AMD EPYC 9755, Intel Xeon).", "r²SCAN single point of a strained bulk crystal, in our DFT code (1 atoms): 81 s on 16 vCPUs (Intel Xeon).", "r²SCAN single point, in our DFT code (175 atoms): 4,576 s on 32 vCPUs (Intel Xeon).", "r²SCAN relaxation of one of the parted halves, in our DFT code, 3 runs (75 to 100 atoms): 177 to 710 s each on 16 vCPUs (Intel Xeon).", "r²SCAN single point, in our DFT code, 2 runs (75 to 100 atoms): 789 to 5,263 s each on 16 vCPUs (AMD EPYC, Intel Xeon).", "PBEsol relaxation of a bulk crystal, in our DFT code (2 atoms): 12 s on 16 vCPUs (Intel Xeon).", "PBEsol relaxation of a bulk crystal, in our DFT code (1 atoms): 9 s on 8 vCPUs (AMD EPYC).", "PBEsol single point, in our DFT code, 2 runs (75 to 100 atoms): 449 to 512 s each on 16 vCPUs (AMD EPYC).", "RPBE relaxation of a bulk crystal, in our DFT code (2 atoms): 5 s on 16 vCPUs (AMD EPYC).", "RPBE relaxation of a bulk crystal, in our DFT code (1 atoms): 6 s on 8 vCPUs (AMD EPYC).", "RPBE single point, in our DFT code, 2 runs (75 to 100 atoms): 944 to 1,123 s each on 16 vCPUs (Intel Xeon).", "r²SCAN single point, in our DFT code, in which at least one calculation stopped for want of memory (75 atoms): 492 s on 16 vCPUs (AMD EPYC).", "r²SCAN single point, in our DFT code (75 atoms): 65 s on one H100.", "PBEsol single point, in our DFT code (175 atoms): 29 s on one H100.", "RPBE single point, in our DFT code (175 atoms): 34 s on one H100.", "r²SCAN transmission in our DFT code (350 atoms): 226 s on one H100.", "PBEsol transmission in our DFT code (350 atoms): 183 s on one H100.", "LAK transmission in our DFT code (350 atoms): 267 s on one H100."]}